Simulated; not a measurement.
{"formula": "ZnTiF6", "space_group": "R-3", "property": "point defect", "of": {"defect": "interstitial H"}, "method": {"name": "HSE06 supercell at one k-point, with the atoms held where r²SCAN left them after a search in PBEsol, and corrected for its size", "program": "VASP 6.6.1, with our DFT code for the band gap and the permittivities, and pydefect 0.10.1 for the correction"}, "notes": ["Charges from +1 to −1 were calculated, in a supercell of 64 atoms whose images lie 10.3 Å apart. There, at one mean-value k-point, away from Γ, VASP relaxed eleven defect structures with PBEsol, and then, with r²SCAN, the best at each charge that the defect held. A relaxation stops, often at its first step in the second functional, once it is predicted to gain under 4 meV more in the first or 8 meV in the second, and that gain is counted. One that runs out of steps may have up to 50 meV left. The size correction (after Kumagai and Oba) uses a static permittivity of 8.3 to 9.2 by axis.", "Only its likeliest places were calculated, so a lower one may have been missed.", "The remaining notes are on the crystal's structure and ground state.", "The gap of a halide in r²SCAN is typically 25 to 35% too narrow, by our tests."], "caution": "Some of these results are doubtful; see the notes after them.", "structure": {"cell": {"a": 5.147, "c": 13.513}, "sites": [["Zn", "3a", 0, 0, 0], ["Ti", "3b", 0, 0, 0.5], ["F", "18f", 0.0135, 0.4004, 0.2468]], "relaxed_in": "r²SCAN", "starting_structure": "a calculated one from the Materials Project"}, "values": {"stable_charges": null, "transition_levels": null}, "ground_state": {"method": "r²SCAN", "program": "our DFT code", "energy_above_hull_meV_per_atom": 0, "magnetic_order": "none"}, "notes_on_the_results": {"notes": ["VASP then ran HSE06 on three of the defect's structures and on the perfect cell, with the atoms held. Those are the states that were stable in r²SCAN or might become so, and the hybrid hasn't tested any other charge. The valence-band top is the perfect cell's highest level, moved by r²SCAN's step from its k-point to the true top, and the gap of 6.5 eV is HSE06's by our DFT code.", "Its levels in HSE06 aren't settled, since not every run finished soundly.", "Counting from the valence-band top, the study from r²SCAN's energies, in the same gap, has (+1/0) at 5.39 eV; (0/−1) at 6.48 eV.", "These further numbers aren't settled. By HSE06's own states, at +1 and −1, (+1/−1) lies 0.49 eV below the conduction-band bottom.", "The remaining notes are on the crystal's structure and ground state.", "An estimate puts this formula's other structure higher. It rests on a stored DFT result in ABINIT's r²SCAN, shifted by a fit to the scale of our DFT code's r²SCAN. Only the shift depends on a structure that a learned potential relaxed."], "on_the_method": {"known_error": "This sort of defect wasn't checked systematically, but donors' levels deeper than 0.1 eV were 0.3 eV from measured ones on average, and anion vacancies' 0.5 eV."}}, "run_times": {"this_property": ["Our DFT code, r²SCAN single point (8 atoms, 98 k-points): 4 s on 4 vCPUs (AMD EPYC).", "Our DFT code, HSE06 single point (8 atoms, 4×4×4 k-mesh): 8 s on 16 vCPUs (AMD EPYC).", "Our DFT code, r²SCAN single point with band energies (8 atoms, 6×6×6 k-mesh, bands at 4 k-points): 6 s on 4 vCPUs (Intel Xeon).", "Our DFT code, r²SCAN DFPT Γ-point phonons, permittivity and Born charges with their ground state (8 atoms, 98 k-points, further k-points of its own for the field's response): 15 s on 16 vCPUs (AMD EPYC).", "pydefect, finite-size charge corrections, 13 runs: 2 to 3 s each on 4 vCPUs, summing to 30 s.", "Its runs, timed or not, include those on the perfect crystal, and the semilocal search for the defect's structures."]}}